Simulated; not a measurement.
{"formula": "SrLaScO4", "space_group": "Cmc2_1", "property": "band gap", "method": {"name": "HSE06, without phonons or spin–orbit coupling, but for the values that name the coupling", "program": "dft"}, "notes": ["Coordinates of k are in the reciprocal axes of the conventional cell."], "values": {"band_gap_eV": 5.4, "gap_type": "direct", "valence_top_at": "zone-boundary point k = (0, 1, 0)", "conduction_bottom_at": "zone-boundary point k = (0, 1, 0)", "least_direct_gap_eV": 5.4, "band_gap_with_spin_orbit_eV": 5.4}, "structure": {"cell": {"a": 5.686, "b": 12.434, "c": 5.841}, "sites": [["Sr", "4a", 0, 0.1052, 0], ["La", "4a", 0, 0.3916, 0.0285], ["Sc", "4a", 0, 0.2463, 0.5162], ["O", "4a", 0, 0.0832, 0.5735], ["O", "4a", 0, 0.4274, 0.4333], ["O", "8b", 0.2462, 0.2704, 0.7685]], "relaxed_in": "r²SCAN", "starting_structure": "a calculated one from the Materials Project"}, "ground_state": {"method": "r²SCAN", "program": "dft", "energy_above_hull_meV_per_atom": 33, "band_gap_eV": 4.23, "magnetic_order": "none"}, "notes_on_the_results": {"notes": ["Spin–orbit coupling doesn't change the gap in r²SCAN on this structure, and so is taken not to change HSE06's."], "on_the_method": {"known_error": "In our tests on crystals other than halides to which it gave 4 to 6 eV, HSE06 missed 14 measured band gaps by 0.4 eV on average, nearly always too narrow, and 28 edges of absorption by as much, either way."}}, "run_times": {"this_property": ["HSE06 single point with band energies (14 atoms, 36 k-points, bands at 3 k-points): 22 s on 16 vCPUs (AMD EPYC).", "r²SCAN+SOC single point with band energies (14 atoms, 48 k-points, with a search for the band edges over many further k-points): 48 s on 16 vCPUs (AMD EPYC).", "Together these used 19 vCPU-minutes.", "Of these, the runs added for a study of the band edges with spin–orbit coupling (methods run: r²SCAN+SOC) used 13 vCPU-minutes.", "A calculation may also rest on runs that weren't added for it."]}}